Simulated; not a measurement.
{"formula": "Rb2NiBr5", "space_group": "I4mm", "property": "effective masses", "method": {"name": "r²SCAN+U+rVV10 without spin–orbit coupling or phonons, as the bare bands' conductivity masses, averaged over each edge's carriers at 300 K", "program": "The DFT code and BoltzTraP2 26.3.1", "known_error": "We have no test on magnets, whose masses depend strongly on the functional and the U."}, "notes": ["A carrier's mass is the harmonic mean over directions.", "The distance to the next band is the least at one k-point, among the states within 0.1 eV of the edge.", "A density-of-states mass is that of one band with both spins which would hold as many carriers.", "The moments are held in their order, which a real crystal may have lost at 300 K. Another order, even of nearly the same energy, can halve or double a heavy mass.", "These masses can depend strongly on the U, and with the same U two codes differed by a quarter in one of our tests. Real carriers in such a crystal may hop as small polarons, which are left out.", "Coordinates of k are in the reciprocal axes of the conventional cell.", "The remaining notes are on the crystal's structure and ground state.", "In our tests on five chlorides and bromides, the gap in r²SCAN with a U was up to 1.5 eV too narrow.", "r²SCAN+U+rVV10 can choose the wrong magnetic order, or give one to a crystal that really has none."], "caution": "Some of these results are doubtful; see the notes after them.", "values": {"electron_mass_mₑ": 1.6, "electron_masses_by_direction_mₑ": {"in the ab plane": 1.1, "along c": 17}, "electron_density_of_states_mass_mₑ": 2.2, "effective_density_of_conduction_states_at_300_K_per_cm3": 8.4e+19, "conduction_bottom_at": "zone-boundary point k = (0.5, 0.5, 0.5)", "distance_to_the_next_conduction_band_of_its_spin_eV": 4.6, "distance_to_the_conduction_bottom_of_the_other_spin_eV": 1.47, "hole_mass_mₑ": 1.1, "hole_masses_by_direction_mₑ": {"in the ab plane": 1.1, "along c": 1.2}, "hole_density_of_states_mass_mₑ": 4.3, "effective_density_of_valence_states_at_300_K_per_cm3": 2.2e+20, "valence_top_at": "near k = (0.17, 0.17, 0)", "distance_to_the_next_valence_band_of_its_spin_eV": 0.0, "distance_to_the_valence_top_of_the_other_spin_eV": 0.09}, "structure": {"cell": {"a": 7.499, "c": 9.392}, "sites": [["Rb", "4b", 0, 0.5, 0], ["Ni", "2a", 0, 0, 0.2144], ["Br", "2a", 0, 0, 0.9543], ["Br", "8c", 0.2249, 0.2249, 0.2523]], "relaxed_in": "r²SCAN+U+rVV10 (U = 2.4 eV on Ni)", "starting_structure": "a calculated one from the Open Quantum Materials Database"}, "ground_state": {"method": "r²SCAN+U+rVV10", "program": "dft", "energy_above_hull_meV_per_atom": 90, "magnetic_order": "ferromagnetic"}, "notes_on_the_results": {"notes": ["The gap of these bands, 0.30 eV, is well under HSE06's, 0.73, but HSE06 can overstate the gaps of such compounds, so either may be the nearer.", "The real crystal may be a metal, without these band edges."]}, "run_times": {"this_property": ["r²SCAN+U+rVV10 single point with band energies, 7 runs (8 atoms, 256 k-points, spin-polarised): from 16 s (bands at 1 k-point) to 77 s (bands at 320 k-points) on 16 vCPUs (Intel Xeon), summing to 5.1 min.", "BoltzTraP2, band interpolation and Boltzmann transport (8 atoms, 8 bands, 658 irreducible k-points): 13 s on 4 vCPUs (AMD EPYC).", "Together these used 82 vCPU-minutes."]}}